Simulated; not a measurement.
{"formula": "TmBe13", "space_group": "Fm-3c", "property": "orbital make-up of the electronic states", "method": {"name": "r²SCAN, with Löwdin's projections of the states", "program": "our DFT code", "known_error": "In our tests on 61 crystals, our DFT code and VASP agreed within 0.05 eV on a centre and 1 point on a share nine times in ten, but another choice of orbitals often changes a share by 10 to 60% of itself, and typically moves a centre by 0.1 eV, or by 0.3 for an early metal's d and 0.7 for a metal's p."}, "notes": ["Our DFT code projects the states on free atoms' orbitals, made orthogonal by Löwdin's method, and our own script averages over energy, so counts and shares are approximate.", "A shell's centre is the mean energy of the middle 80% of its filled states, over all its element's atoms, and its marks are the means around their 10% and 90% points. Its count includes its share of the bonds, so a formally empty shell has one too.", "Energies are from the Fermi level, and states are counted down to −17 eV. A shell may have gaps between its marks, so its centre is a mean and needn't be a level. Weight in a distant band can pull a mark far out, and the centre too.", "Densities of states are of both spins, and are converged to about 5%, except beside narrow peaks and in dips. Those at the Fermi level are averaged over about 0.1 eV, so beside a steep edge they take in its tail.", "The d shell of Tm is wide enough to take in part of the neighbours' states, so its weight in the filled states and at the Fermi level can be too high.", "The remaining notes are on the crystal's structure and ground state.", "Tm is calculated as trivalent, with its 4f electrons held in the core, so their moment and levels are left out. Its PAW file is pslibrary's, regenerated with an added f projector that was set by agreement with VASP."], "caution": "Some of these results are doubtful; see the notes after them.", "structure": {"cell": {"a": 10.132}, "sites": [["Tm", "8a", 0.25, 0.25, 0.25], ["Be", "8b", 0, 0, 0], ["Be", "96i", 0, 0.1144, 0.1768]], "relaxed_in": "r²SCAN", "starting_structure": "a calculated one from the Materials Project"}, "values": {"filled_shells": {"Tm 5d": {"electrons_per_atom": 2.0, "centre_eV": -2.59, "lower_mark_eV": -6.1, "upper_mark_eV": -0.4}}, "states_at_the_fermi_level_per_eV_per_atom": 0.17, "mean_states_per_eV_per_atom_in_ranges_from_the_fermi_level": {"−1.5 to 0 eV": 0.14, "−0.3 to 0 eV": 0.2, "0 to 0.3 eV": 0.2, "0 to 1.5 eV": 0.14}, "shares_at_the_fermi_level_percent": {"Tm 5d": 23, "the rest": 77}, "states_at_the_fermi_level_per_eV_per_atom_of_its_element": {"Tm 5d": 0.54}}, "ground_state": {"method": "r²SCAN", "program": "our DFT code", "energy_above_hull_meV_per_atom": 0, "magnetic_order_without_4f_moments": "none"}, "notes_on_the_results": {"notes": ["Within 1.5 eV of the Fermi level the density of states, per eV and atom and averaged over about 0.1 eV, is highest (0.32) at the lower end of that range. Within 1.5 eV of the Fermi level it is lowest (0.057) at −0.65 eV.", "The rest of the states lies in shells that aren't named, such as most elements' outer s, or in no orbital, as between the atoms. At the Fermi level it is so large that the named shells are a poor description. Most metals' empty p shells aren't projected on, so their neighbours' counts and shares take in part of that weight."]}, "run_times": {"this_property": ["Our DFT code, r²SCAN single point with density of states (28 atoms, 6×6×6 k-mesh, 11×11×11 k-mesh for the density of states): 7 s on 16 vCPUs (AMD EPYC)."]}}